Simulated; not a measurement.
{"formula": "BaAg2AlSe4", "space_group": "I222", "property": "relaxed structure and formation energy", "method": {"name": "r²SCAN+rVV10", "program": "dft"}, "notes": ["The hull is built from a list of measured and predicted phases of these elements, in the same method. Most of those were relaxed by a learned potential and then loosely by DFT, which in a few left the potential's cell as it was.", "In our tests the cohesive energies of 22 transition metals missed by 0.4 eV per atom on average, and a compound carries its elements' errors in proportion.", "The states at the Fermi level are averaged over about 0.1 eV.", "The formation energy is relative to fcc Ag, bcc Ba, fcc Al and trigonal Se.", "Our list of phases has no other structure of this formula, so none was compared."], "structure": {"cell": {"a": 7.027, "b": 7.166, "c": 8.072}, "sites": [["Ag", "4i", 0, 0, 0.308], ["Ba", "2b", 0.5, 0, 0], ["Al", "2d", 0, 0.5, 0], ["Se", "8k", 0.1966, 0.3012, 0.1639]], "relaxed_in": "r²SCAN+rVV10", "before_relaxation": {"source": "a calculated one from the Alexandria database", "space_group": "I222", "cell": {"a": 7.098, "b": 7.267, "c": 8.287}, "sites": [["Ag", "4i", 0, 0, 0.3016], ["Ba", "2b", 0.5, 0, 0], ["Al", "2d", 0, 0.5, 0], ["Se", "8k", 0.1958, 0.3034, 0.164]]}}, "values": {"formation_energy_eV_per_atom": -1.003, "energy_above_hull_meV_per_atom": 19, "cohesive_energy_eV_per_atom": 3.89, "band_gap_eV": 0.0, "states_at_fermi_level_per_eV_per_atom": 0.38, "unenhanced_sommerfeld_coefficient_mJ_per_K2_per_mol_of_atoms": 0.89, "density_g_per_cm3": 5.69, "volume_Å3_per_atom": 25.4, "magnetic_order": "none", "dimensions_of_bonding": 3, "is_polar": false, "nearest_neighbours_Å": {"Al–Se": 2.38, "Ag–Se": 2.57, "Ba–Se": 3.31}, "neighbours": {"Ag": "4 Se (2 at 2.57 and 2 at 2.81 Å) and 1 Ag at 3.10 Å [AgSe₄, with angles of 91, 93, 131 and 170°]", "Ba": "8 Se (4 at 3.31 and 4 at 3.36 Å) [BaSe₈ triangular dodecahedron]", "Al": "4 Se at 2.38 Å [AlSe₄ tetrahedron]", "Se": "1 Al at 2.38 Å, 2 Ag at 2.57 and 2.81 Å and 2 Ba at 3.31 and 3.36 Å"}, "shortest_distances_of_other_pairs_Å": {"Ag–Al": 3.84, "Ag–Ba": 3.9}, "lowest_mixture_of_other_formulas": [{"formula": "Ag2Se", "space_group": "P2_12_12_1", "share_of_atoms": 0.375, "formation_energy_eV_per_atom": -0.125, "structure_is_from": "the Materials Project"}, {"formula": "BaAl2Se4", "space_group": "Cccm", "share_of_atoms": 0.35, "formation_energy_eV_per_atom": -1.517, "structure_is_from": "the Materials Project"}, {"formula": "Ba2AlSe4", "space_group": "P2_1/c", "share_of_atoms": 0.175, "formation_energy_eV_per_atom": -1.814, "structure_is_by_analogy": true}, {"formula": "BaSe3", "space_group": "P-42_1m", "share_of_atoms": 0.1, "formation_energy_eV_per_atom": -1.266, "structure_is_from": "the Materials Project"}], "energy_above_that_mixture_meV_per_atom": 19}, "notes_on_the_results": {"notes": ["DFT reaches this structure both by itself and after a learned potential has taken the relaxation's first steps. No distortion of lower symmetry was looked for, except any that an order of spins or orbitals brings, so the crystal may be unstable against one.", "Through its 4 Se, Ag shares edges with 4 Ba, and corners with 4 Ag (Ag–Se–Ag 143°) and 4 Al. Through its 8 Se, Ba shares edges with 8 Ag and 2 Al, and corners with 8 Ba and 4 Al. Through its 4 Se, Al shares edges with 2 Ba, and corners with 8 Ag and 4 Ba.", "No lower state came from starting with parallel spins."], "on_the_method": {"known_error": "On compounds with a large volume per atom in our tests, it missed measured formation enthalpies by 0.06 eV per atom and volumes by 1.7% on average. Its competing phases and elements may have used any of our builds. Put on one zero, their energies agreed within 0.13 meV per atom in nine of ten, but about one magnetic run in fifty ended in another state."}}, "run_times": {"relaxation_and_ground_state": ["The learned potential PET-MAD, first guess at the structure, which DFT may not use (8 atoms): 13 s on 4 vCPUs (AMD EPYC).", "r²SCAN+rVV10 single point, 6 runs (8 atoms): from 16 s (192 k-points, light settings) to 47 s (432 k-points) on 4 vCPUs (AMD EPYC), summing to 2.6 min.", "r²SCAN+rVV10 relaxation (8 atoms, 192 k-points, 9 steps): 16 s on 16 vCPUs (AMD EPYC).", "r²SCAN+rVV10 relaxation (8 atoms, 4×4×4 k-mesh, 5 steps): 19 s on 4 vCPUs (AMD EPYC).", "r²SCAN+rVV10 single point with band energies (8 atoms, 6×6×6 k-mesh, bands at 176 k-points): 19 s on 16 vCPUs (AMD EPYC).", "Together these used 22 vCPU-minutes."]}}